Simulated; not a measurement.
{"formula": "Y6PdTe2", "space_group": "Pnma", "property": "relaxed structure and formation energy", "method": {"name": "r²SCAN+rVV10", "program": "dft", "known_error": "On compounds with a large volume per atom in our tests, it missed measured formation enthalpies by 0.06 eV per atom and volumes by 1.7% on average."}, "notes": ["The values with spin–orbit coupling rest on a further run, with no atom moved and the spins started along c. All the others leave it out.", "The hull is built from a list of measured and predicted phases of these elements, in the same method. Most of those were relaxed by a learned potential and then loosely by DFT, which in a few left the potential's cell as it was.", "In our tests the cohesive energies of 22 transition metals missed by 0.4 eV per atom on average, and a compound carries its elements' errors in proportion.", "The states at the Fermi level are averaged over about 0.1 eV.", "A label such as Y1 counts that element's sites, in the structure's order.", "Our list of phases has no other structure of this formula, so none was compared."], "caution": "Some of these results are doubtful; see the notes after them.", "structure": {"cell": {"a": 21.831, "b": 4.017, "c": 11.565}, "sites": [["Y", "4c", 0.0042, 0.25, 0.115], ["Y", "4c", 0.1099, 0.25, 0.7973], ["Y", "4c", 0.1585, 0.25, 0.5225], ["Y", "4c", 0.2637, 0.25, 0.2362], ["Y", "4c", 0.3585, 0.25, 0.5577], ["Y", "4c", 0.4742, 0.25, 0.8806], ["Pd", "4c", 0.4245, 0.25, 0.1258], ["Te", "4c", 0.1238, 0.25, 0.2626], ["Te", "4c", 0.236, 0.25, 0.9512]], "relaxed_in": "r²SCAN+rVV10", "before_relaxation": {"source": "a calculated one from the Materials Project", "space_group": "Pnma", "cell": {"a": 22.001, "b": 4.03, "c": 11.535}, "sites": [["Y", "4c", 0.0124, 0.25, 0.1142], ["Y", "4c", 0.1086, 0.25, 0.8258], ["Y", "4c", 0.154, 0.25, 0.541], ["Y", "4c", 0.2661, 0.25, 0.2539], ["Y", "4c", 0.3545, 0.25, 0.5757], ["Y", "4c", 0.4747, 0.25, 0.8794], ["Pd", "4c", 0.4266, 0.25, 0.1458], ["Te", "4c", 0.1265, 0.25, 0.2783], ["Te", "4c", 0.239, 0.25, 0.9694]]}}, "values": {"formation_energy_eV_per_atom": -0.932, "energy_above_hull_meV_per_atom": 0, "cohesive_energy_eV_per_atom": 4.88, "band_gap_eV": 0.0, "states_at_fermi_level_per_eV_per_atom": 0.64, "unenhanced_sommerfeld_coefficient_mJ_per_K2_per_mol_of_atoms": 1.5, "density_g_per_cm3": 5.86, "volume_Å3_per_atom": 28.17, "magnetic_order": "ferromagnetic", "kind_of_order_is_decided_in_this_method": true, "net_moment_μB_per_formula_unit": 0.27, "formation_energy_with_spin_orbit_eV_per_atom": -0.928, "band_gap_with_spin_orbit_eV": 0.0, "states_at_fermi_level_with_spin_orbit_per_eV_per_atom": 0.63, "dimensions_of_bonding": 3, "is_polar": false, "nearest_neighbours_Å": {"Y–Pd": 2.92, "Y–Te": 3.07}, "neighbours": {"Y1": "1 Te at 3.12 Å, 11 Y at 3.34 to 4.02 Å and 1 Pd at 3.47 Å", "Y2": "2 Pd at 2.92 Å (87° apart), 1 Te at 3.28 Å and 8 Y at 3.35 to 3.68 Å", "Y3": "2 Pd at 2.96 Å, 3 Te (1 at 3.10 and 2 at 3.17 Å) and 3 Y (1 at 3.35 and 2 at 3.61 Å)", "Y4": "4 Te (1 at 3.07, 2 at 3.20 and 1 at 3.35 Å), 9 Y at 3.49 to 4.03 Å and 1 Pd at 3.74 Å", "Y5": "4 Te at 3.13 Å and 9 Y at 3.67 to 4.02 Å", "Y6": "3 Pd (2 at 2.99 and 1 at 3.04 Å), 2 Te at 3.24 Å and 5 Y (2 at 3.60, 1 at 3.61 and 2 at 3.70 Å)", "Pd": "8 Y (7 at 2.92 to 3.04 and 1 at 3.47 Å)", "Te1": "7 Y at 3.07 to 3.24 Å", "Te2": "8 Y at 3.13 to 3.35 Å"}, "lowest_mixture_of_other_formulas": [{"formula": "Y7Pd2Te2", "space_group": "Imm2", "share_of_atoms": 0.611, "formation_energy_eV_per_atom": -0.941, "structure_is_by_analogy": true}, {"formula": "Y2Te", "space_group": "Pnma", "share_of_atoms": 0.333, "formation_energy_eV_per_atom": -1.071, "structure_is_by_analogy": true}, {"formula": "Y", "share_of_atoms": 0.056}], "energy_above_that_mixture_meV_per_atom": 0}, "notes_on_the_results": {"notes": ["One compound that might be among its lowest competing phases, Y₈Te₃ (from the Materials Project, space group C2/m, with 44 atoms in its primitive cell), went uncalculated, so the energy above the hull may be too low.", "DFT reaches this structure both by itself and after a learned potential has taken the relaxation's first steps. No distortion of lower symmetry was looked for, except any that an order of spins or orbitals brings, so the crystal may be unstable against one.", "The formation energy is relative to hcp Y (ferromagnetic in r²SCAN+rVV10, unlike the real metal; the moments lower it by about 40 meV per atom), fcc Pd (ferromagnetic in r²SCAN+rVV10, unlike the real metal; the moments lower it by about 10 meV per atom) and trigonal Te.", "The relaxed crystal is itself among the listed phases, one from the Materials Project, and the Materials Project or the COD lists a sample in its space group.", "DFT often gives a metal weak moments that the real one lacks, so this one's may not be real."]}, "run_times": {"relaxation_and_ground_state": ["The learned potential PET-MAD, first guess at the structure, which DFT may not use (36 atoms): 11 s on 4 vCPUs (AMD EPYC).", "r²SCAN+rVV10 single point, 15 runs: from 25 s (36 atoms, 42 k-points, light settings) to 19 min (36 atoms, 10 k-points, spin-polarised) on 16 vCPUs, summing to 1.8 h.", "r²SCAN+rVV10 relaxation, 4 runs (36 atoms): from 3.5 min (40 k-points, 7 steps) to 56 min (16 k-points, spin-polarised, 8 steps) on 16 vCPUs (AMD EPYC), summing to 80 min.", "r²SCAN+rVV10 relaxation, with its SCF unconverged (36 atoms, 16 k-points, spin-polarised): 3.3 min on 16 vCPUs (AMD EPYC).", "r²SCAN+rVV10 single point with band energies (36 atoms, 96 k-points, bands at 66 k-points, spin-polarised): 6.2 min on 16 vCPUs (AMD EPYC).", "r²SCAN+rVV10 single point with density of states (36 atoms, 24 k-points, 192-point k-mesh for the density of states, spin-polarised): 8.0 min on 16 vCPUs (Intel Xeon).", "r²SCAN+rVV10+SOC single point with density of states (36 atoms, 24 k-points, 192-point k-mesh for the density of states): 36 min on 16 vCPUs (AMD EPYC).", "Together these used 64 vCPU-hours."]}}